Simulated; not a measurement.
{"formula": "ScTi2ZnN", "space_group": "P4/mmm", "property": "Bader charges", "method": {"name": "r²SCAN, with Bader's analysis of the density", "program": "our DFT code", "known_error": "In our tests on over 100 crystals, our DFT code's and VASP's mean charges of an element differed by 0.01 e in the median, and by about 0.3 e at most, in perchlorates, where our DFT code's match a calculation with all the electrons."}, "notes": ["A Bader charge is not an oxidation state: in a salt it's usually smaller, and in an alloy it also counts how the atoms share the space.", "Our own script averages the atoms' charges, and gives any maximum of the density on a bond between two like atoms of a non-metal or metalloid to those atoms.", "Electrons between the atoms, as in an electride, count as an atom's unless the density has a maximum there."], "caution": "The crystal's structure or ground state is in some doubt; see the notes after the results.", "structure": {"cell": {"a": 4.11, "c": 4.338}, "sites": [["Sc", "1a", 0, 0, 0], ["Ti", "2e", 0, 0.5, 0.5], ["Zn", "1c", 0.5, 0.5, 0], ["N", "1b", 0, 0, 0.5]], "relaxed_in": "r²SCAN", "starting_structure": "a calculated one from the Alexandria database"}, "values": {"mean_charges_e": {"Sc": 1.49, "Ti": 1.18, "Zn": -1.76, "N": -2.08}, "mean_basin_volumes_Å3": {"Sc": 10.8, "Ti": 12.3, "Zn": 25.5, "N": 12.4}}, "ground_state": {"method": "r²SCAN", "program": "our DFT code", "energy_above_hull_meV_per_atom": 45, "magnetic_order": "antiferromagnetic"}, "notes_on_the_results": {"notes": ["The remaining notes are on the crystal's structure and ground state.", "Only some starts reach its moments, and DFT often gives such a metal moments that the real one lacks, so this one's may not be real."]}, "run_times": {"this_property": ["Our DFT code, r²SCAN single point with Bader charges (10 atoms, 576 k-points, spin-polarised): 61 s on 4 vCPUs (AMD EPYC)."]}}